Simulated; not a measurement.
{"molecule": "GeCl2(py)", "what": "The cross section and rate for the ionisation of dichloro(pyridine)germanium by electrons, with its polarisability, in the gas", "formula": "C5H5Cl2GeN", "ligands": {"py": "pyridine"}, "about": "Each species is calculated as one molecule in vacuum, in its lowest form found. Molecules are chosen to fill series, and some have never been made.", "series": ["The ions of MCl2(py), in the gas", "The ions of GeCl2L (L neutral), in the gas"], "method": {"structure": "The lowest form found of the neutral, a singlet, from starts that the learned potential OrbMol-v2 proposed. It was relaxed in ωB97X-D3(BJ), in PySCF.", "cross_section": "The binary-encounter-Bethe (BEB) model of Kim and Rudd (Phys. Rev. A 50, 3954), a formula with no fitted constant, on the binding and kinetic energies of Hartree–Fock orbitals from PySCF 2.15.1. Those are in def2-TZVP. The level with the largest share (94%) of the orbital that ωB97X-D3(BJ)'s ion lacks is moved to ωB97M-V's vertical ionisation energy, as is any that lies above that, and the others keep Hartree–Fock's energies, which are often too deep. The rates depend strongly on those levels, so they're rougher than the peak. It's the total over all the ions that a collision gives, but leaves out excitation followed by autoionisation. Orbitals of like energies are listed together. Atoms beyond Ne have that basis uncontracted, and SBKJC core potentials, after Huo and Kim (Chem. Phys. Lett. 319, 576). Ionisation from those cores is left out.", "on_G₀W₀'s_levels": "The same sum, on ωB97X-D3(BJ)'s orbitals in that basis, with their binding energies from PySCF's G₀W₀ (density-fitted, by analytic continuation), and with no level moved. Each estimates a band of the photoelectron spectrum, without spin–orbit coupling, though beyond about 20 eV a real band often breaks up into satellites. Levels that DFT puts deeper than 40 eV only keep DFT's energies, and are marked so. A level's make-up is Löwdin's, in the free atoms' orbitals.", "dipole_and_polarisability": "ωB97M-V without its VV10 term, in PySCF, with all electrons in x2c-TZVPPall and diffuse functions. The polarisability is the electronic part alone, from the dipole in small static fields."}, "checks_against_measurements": ["On 13 measured peak cross sections of main-group molecules (etchants, CO2 and halides of Si, Ga, Ge and Sn), BEB on Hartree–Fock's levels is off by a mean of 1.54 Å² (20.6%), and it misses the limits that were set beforehand (20% in values, 50% in their differences, and 85% of those with the right sign). Its mean signed error is -9.8%, and its largest is 3.71 Å². Its differences between related molecules are 38% off, and 10 of the 11 that are clearly not zero have the right sign. On those 13, BEB on G₀W₀'s levels is off by 22.7%, and misses the limits too. On 7 more (alcohols, oxides of nitrogen and C2H2), which are too few to judge, the two are off by 12.5% and 20.6%, or 16.1% and 19.5% with a rough value for SiMe4.", "The rates, and the cross sections away from the peak, aren't checked.", "On 240 measured photoelectron bands up to 20 eV, of 50 small closed-shell molecules with no metal (matched in order), G₀W₀ is off by a mean of 0.24 eV (1.6%) and at most 1.0 eV, which passes the limit of 3% that was set beforehand. On 58 measured first bands of closed shells, many with heavy atoms, G₀W₀ is off by a mean of 0.15 eV (1.3%) and at most 0.5 eV, which passes the limit of 3% that was set beforehand. Radicals' aren't checked.", "On 16 measured polarisabilities (of hydrides, halides, three metallocenes and OsO4), ωB97M-V is off by a mean of 0.31 Å³ (3.6%), which passes the limit of 6% that was set beforehand, as do its trends. It had no case like this one, so this counts as unchecked."], "vertical_ionisation_energy_eV": {"ωB97M-V": 8.78, "PBE0-D3(BJ)": 8.63, "r²SCAN-D4": 8.57, "B2GP-PLYP-D3(BJ)": 8.73}, "Hartree–Fock_orbitals_[binding_eV,kinetic_eV,electrons]": [[9.1, 19.6, 2, "moved to the ionisation energy"], [10.6, 28.9, 2], [11.0, 24.2, 2], [11.4, 27.2, 2], [11.7, 25.4, 2], [12.0, 27.4, 2], [12.3, 20.9, 2], [13.0, 21.7, 2], [13.7, 37.0, 2], [15.4, 38.3, 2], [16.4, 29.2, 4], [17.5, 32.9, 2], [18.3, 26.8, 2], [18.9, 34.4, 2], [19.4, 42.2, 2], [21.2, 26.9, 2], [24.7, 42.3, 4], [28.0, 14.7, 2], [28.6, 14.1, 2], [29.5, 43.7, 2], [30.9, 43.7, 2], [36.1, 49.5, 2], [307.6, 435.9, 10], [425.6, 601.9, 2]], "BEB_cross_section_Å²": {"10 eV": 0.293, "12 eV": 1.16, "15 eV": 3.88, "20 eV": 8.44, "30 eV": 15.0, "50 eV": 20.4, "70 eV": 21.3, "100 eV": 20.5, "200 eV": 16.0, "500 eV": 9.27, "1000 eV": 5.59}, "its_peak": {"eV": 70, "Å²": 21.3}, "BEB_rate_coefficient_for_Maxwellian_electrons_m³_per_s": {"kT = 2 eV": {"value": 6.8e-16, "with_the_methods'_highest_and_lowest_ionisation_energies": [6.8e-16, 7.4e-16]}, "kT = 3 eV": {"value": 5.1e-15, "with_the_methods'_highest_and_lowest_ionisation_energies": [5.1e-15, 5.4e-15]}, "kT = 5 eV": {"value": 3.1e-14, "with_the_methods'_highest_and_lowest_ionisation_energies": [3.1e-14, 3.2e-14]}, "kT = 10 eV": {"value": 1.5e-13, "with_the_methods'_highest_and_lowest_ionisation_energies": [1.5e-13, 1.6e-13]}}, "on_G₀W₀'s_levels": {"G₀W₀_levels_[binding_eV,kinetic_eV,electrons,make-up]": [[8.9, 21.3, 2, "40% Cl 3p, 27% Ge 4s"], [10.3, 24.5, 2, "99% Cl 3p"], [10.5, 26.1, 2, "81% Cl 3p"], [10.8, 26.6, 2, "87% Cl 3p"], [10.9, 29.6, 2, "84% C 2p"], [11.4, 21.0, 2, "82% Cl 3p"], [11.6, 28.9, 2, "41% Cl 3p, 37% C 2p"], [12.2, 25.3, 2, "46% Cl 3p, 31% C 2p"], [12.5, 36.9, 2, "27% N 2p, 25% Cl 3p"], [14.2, 39.0, 2, "61% C 2p, 29% H 1s"], [15.0, 31.1, 4, "50% C 2p, 20% N 2p"], [16.0, 33.6, 2, "71% C 2p, 24% H 1s"], [16.8, 27.6, 2, "40% C 2p"], [17.1, 32.1, 2, "28% H 1s, 24% C 2p"], [17.4, 42.6, 2, "74% C 2p"], [19.0, 26.7, 2, "45% C 2p, 21% H 1s"], [21.7, 43.0, 4, "42% C 2p, 29% C 2s"], [23.3, 14.8, 2, "91% Cl 3s"], [24.0, 14.2, 2, "79% Cl 3s"], [25.4, 44.6, 2, "58% C 2s"], [26.4, 44.7, 2, "55% C 2s, 26% C 2p"], [30.5, 50.1, 2, "39% N 2s, 32% C 2s"], [281.5, 435.4, 10, "99% C 1s", "DFT's"], [394.3, 601.3, 2, "100% N 1s", "DFT's"]], "BEB_cross_section_Å²": {"10 eV": 0.246, "12 eV": 1.53, "15 eV": 4.74, "20 eV": 10.1, "30 eV": 17.5, "50 eV": 23.2, "70 eV": 24.1, "100 eV": 23.0, "200 eV": 17.8, "500 eV": 10.2, "1000 eV": 6.14}, "its_peak": {"eV": 68, "Å²": 24.1}, "BEB_rate_coefficient_for_Maxwellian_electrons_m³_per_s": {"kT = 2 eV": 8.2e-16, "kT = 3 eV": 6.2e-15, "kT = 5 eV": 3.7e-14, "kT = 10 eV": 1.8e-13}, "agreement": "Its first level, at 8.90 eV, is 1% above ωB97M-V's vertical ionisation energy. Its peak is 13% above that on Hartree–Fock's levels, and its rate at kT = 3 eV is 21% above theirs."}, "in_ωB97M-V": {"dipole_moment_D": 7.77, "mean_polarisability_Å³": 19.0}, "atoms_in_ωB97X-D3(BJ)_Å": "Ge 0.000 0.000 0.000; Cl -0.097 0.978 -2.005; Cl -0.351 -2.100 -0.673; C 2.638 -0.799 -1.340; C 4.010 -0.970 -1.479; C 4.846 -0.577 -0.432; C 4.282 -0.028 0.719; C 2.900 0.109 0.778; N 2.112 -0.271 -0.231; H 1.925 -1.083 -2.118; H 4.412 -1.404 -2.397; H 5.929 -0.700 -0.514; H 4.900 0.292 1.561; H 2.393 0.532 1.651", "run_times": ["ωB97X-D3(BJ) relaxations of a neutral species, with its vibrations, and its single points in four functionals and with spin–orbit coupling, and its ions at that structure, its Hartree–Fock orbitals and its dipole in small fields, in PySCF (14 atoms): 950 s on 8 vCPUs (AMD EPYC).", "ωB97X-D3(BJ) single points of a neutral and its cation, with the neutral's Hartree–Fock orbitals and G0W0 levels, in PySCF (14 atoms): 194 s on 8 vCPUs (Intel Xeon)."]}